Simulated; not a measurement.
{"formula": "Hf2Ga", "space_group": "I4/mcm", "property": "dilute substitutional solute", "of": {"solute": "Si"}, "method": {"name": "r²SCAN supercell, relaxed in a fixed cell and corrected for its strain", "program": "dft", "known_error": "In pure non-magnetic metals, plain r²SCAN missed 22 measured heats of solution by 0.13 eV on average and up to 0.5, 32 changes of volume by 0.6 Å³ and up to 3.8, with transition metals' the worst, and 18 bindings with a vacancy by 0.07 eV and up to 0.2, and all three heats at saturation were 0.3 to 0.7 eV too high; no compound was checked."}, "notes": ["One atom of Si took the place of one of Ga or Hf in a supercell of 48 atoms that repeats every 10.5 Å, and the atoms were relaxed in the fixed cell. Each of two unlike sites was calculated.", "The values leave out spin–orbit coupling."], "values": {"replaces": "Ga", "heat_of_solution_from_its_element_eV": -2.37, "chemical_potential_of_the_replaced_atom_for_that_heat_from_its_element_eV": -1.4, "heat_of_solution_at_saturation_eV": 0.0, "change_of_volume_Å3_per_solute_atom": -3.1}, "structure": {"cell": {"a": 6.682, "c": 5.263}, "sites": [["Hf", "8h", 0.1541, 0.6541, 0], ["Ga", "4a", 0, 0, 0.25]], "relaxed_in": "r²SCAN", "starting_structure": "a measured one from the Crystallography Open Database"}, "ground_state": {"method": "r²SCAN", "program": "dft", "energy_above_hull_meV_per_atom": 0, "magnetic_order": "none"}, "notes_on_the_results": {"notes": ["Its heat of solution on Ga is −2.37 eV, counted from Si (space group Fd-3m), so dissolving it gives off heat. That is for the growth of the host that favours the solute most, with a chemical potential, counted from the element at 0 K, of −1.40 eV for Ga, in equilibrium with elemental Hf. The heat would be 1.18 eV on Hf, in the growth that favours each. So those differences needn't be site preferences. The Si prefers the site of Ga to that of Hf by 3.63 eV where the host is grown poorest in Ga, and the site of Ga to that of Hf by 3.38 eV where it is poorest in Hf. At saturation the heat on Ga is 0.00 eV, with chemical potentials, counted from the elements at 0 K, of −2.21 eV for Si and −1.23 eV for Ga, in equilibrium with solid Hf₄GaSi from Alexandria. That heat depends on how stable solid Hf₄GaSi really is, for which only a predicted structure was used. With little or no cost even then, it may dissolve far beyond the dilute limit, or form a compound that isn't listed.", "With the Si on Ga, relaxing moves the nearest atoms: 2 Ga by 0.01 Å inwards; 8 Hf by 0.02 Å inwards. The Si stays on the site, and as nearest neighbours has 2 Ga at 2.63 Å and 8 Hf at 2.83 Å. By the cell's stress and the host's bulk modulus, each atom of Si would shrink the crystal by 3.1 Å³, or 16% of a mean atom's volume. This state has no moments, and no run started with one on the solute.", "On Hf the Si would change the volume by −6.0 Å³, and has 7 Hf at 2.80 to 3.29 Å and 4 Ga at 2.95 Å.", "No site between the atoms was calculated. Each cell was relaxed again after the Si had been pushed 0.3 Å off its place, so that no symmetry could hold it. That gained no more than 0.02 eV. A lower form may still have been missed. Zero-point motion and the entropy of vibrations are left out."]}, "run_times": {"this_property": ["Choice of a supercell: 4 s on 16 vCPUs (AMD EPYC).", "r²SCAN single point, 3 runs (6 atoms, 1,536 k-points): 16 to 20 s each on 4 vCPUs (AMD EPYC), summing to 54 s.", "r²SCAN single point, 2 runs (48 atoms, 192 k-points): 2.1 to 3.4 min each on 16 vCPUs (AMD EPYC).", "r²SCAN relaxation in a fixed cell, 6 runs (48 atoms, 3×3×3 k-mesh): from 35 s (3 steps) to 2.7 min (7 steps) on 16 vCPUs (AMD EPYC), summing to 8.2 min.", "Together these used 3.7 vCPU-hours.", "Its runs, timed or not, include those on the perfect crystal, but not any shared ones behind its elements' energies and its competing phases."]}}